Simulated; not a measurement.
{"formula": "Sr2YFeO5", "space_group": "Cmc2_1", "property": "orbital make-up of the electronic states", "method": {"name": "r²SCAN+U (U = 2.5 eV on Fe), with Löwdin's projections of the states", "program": "our DFT code", "known_error": "In our tests on eleven compounds of Cr to Ni, VASP's U, which acts on other orbitals than our DFT code's, gave the d states 1 to 9 points more of the valence edge, in one made the lowest empty state another band's, and moved the d states' centre up by up to 0.4 eV and the anion's p down by up to 0.6 in the five where those were compared, while another choice of orbitals often changes a share by 10 to 60% of itself."}, "notes": ["Our DFT code projects the states on free atoms' orbitals, made orthogonal by Löwdin's method, and our own script averages over energy, so counts and shares are approximate.", "A shell's centre is the mean energy of the middle 80% of its filled states, over all its element's atoms, and its marks are the means around their 10% and 90% points. Its count includes its share of the bonds, so a formally empty shell has one too.", "What a shell has below the lowest energy that is counted, as in the 2s bands of N, O and F, is left out, so its count can be short.", "Energies are from the valence-band top, and states are counted down to −12 eV. A shell may have gaps between its marks, so its centre is a mean and needn't be a level. Weight in a distant band can pull a mark far out, and the centre too.", "The U lowers the filled states of the shell that it acts on and raises the empty ones, so these figures depend on its size.", "The shares of the highest filled and the lowest empty state are means over any states that are degenerate with them. Those within 0.3 eV can differ, since a flatter band nearby can outweigh that state.", "The rest of the states lies in shells that aren't named, such as most elements' outer s, or in no orbital, as between the atoms. Most metals' empty p shells aren't projected on, so their neighbours' counts and shares take in part of that weight.", "The empty d shell of Sr is projected on for the shares, and not for the counts.", "The d shells of Sr and Y are wide enough to take in part of the neighbours' states, so their weight in the filled states can be too high.", "The remaining notes are on the crystal's structure and ground state.", "In our tests on oxides, the gap in r²SCAN with a U missed measured ones by 0.5 eV on average, and was about as often too wide as too narrow.", "r²SCAN+U can choose the wrong magnetic order, or give one to a crystal that really has none."], "structure": {"cell": {"a": 3.4, "b": 14.204, "c": 10.716}, "sites": [["Sr", "4a", 0, 0.1167, 0], ["Sr", "4a", 0, 0.1332, 0.4207], ["Y", "4a", 0, 0.2146, 0.7026], ["Fe", "4a", 0, 0.4947, 0.2358], ["O", "4a", 0, 0.0491, 0.6752], ["O", "4a", 0, 0.2881, 0.0621], ["O", "4a", 0, 0.3, 0.3394], ["O", "4a", 0, 0.3741, 0.6964], ["O", "4a", 0, 0.4979, 0.9098]], "relaxed_in": "r²SCAN+U (U = 2.5 eV on Fe)", "starting_structure": "a calculated one from the Alexandria database"}, "values": {"filled_shells": {"Y 4d": {"electrons_per_atom": 1.3, "centre_eV": -1.92, "lower_mark_eV": -3.4, "upper_mark_eV": -0.8}, "Fe 3d": {"electrons_per_atom": 5.7, "centre_eV": -5.02, "lower_mark_eV": -6.1, "upper_mark_eV": -1.3}, "O 2p": {"electrons_per_atom": 5.2, "centre_eV": -1.59, "lower_mark_eV": -3.5, "upper_mark_eV": -0.4}}, "shares_within_0.3_eV_of_the_valence_band_top_percent": {"O 2p": 87, "Fe 3d": 7, "Sr 4d": 2, "Y 4d": 1, "the rest": 3}, "shares_within_0.3_eV_of_the_conduction_band_bottom_percent": {"Fe 3d": 82, "O 2p": 12, "Sr 4d": 2, "Y 4d": 1, "the rest": 2}, "shares_of_the_highest_filled_state_percent": {"O 2p": 94, "Fe 3d": 2, "Sr 4d": 2, "the rest": 2}, "shares_of_the_lowest_empty_state_percent": {"Fe 3d": 83, "O 2p": 10, "Sr 4d": 4, "Y 4d": 2, "the rest": 1}}, "ground_state": {"method": "r²SCAN+U", "program": "our DFT code", "energy_above_hull_meV_per_atom": 47, "magnetic_order": "antiferromagnetic"}, "run_times": {"this_property": ["Our DFT code, r²SCAN+U single point with density of states, 2 runs (36 atoms, 48 k-points, 432-point k-mesh for the density of states, spin-polarised): 5.7 to 6.0 min each on 16 vCPUs (AMD EPYC).", "Of these, the runs added for the analysis of the shells (methods run: r²SCAN+U) used 95 vCPU-minutes.", "Of these, the runs added for the analysis of the band edges (methods run: r²SCAN+U) used 91 vCPU-minutes.", "A calculation may also rest on runs that weren't added for it."]}}